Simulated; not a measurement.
{"property": "binding of a point defect to a dislocation", "host": "ZnO", "host_structure": "wurtzite", "dislocation": "threading mixed (a+c) dislocation", "burgers_vector": "1/3⟨11-23⟩, 6.13 Å long", "line": "[0001]", "glide_plane": "{1-100}", "form": "a bonding from a further search", "defect": "Cd in place of Zn", "series": ["Substitutes for Zn, and its vacancy, at the threading mixed (a+c) dislocation in ZnO, by defect", "Cd in place of Zn at the dislocations of ZnO, by dislocation"], "definition": "The defect's energy in the perfect crystal less that at its best place found at the core, each over the same cell without it, so that a positive value means attraction. The defect is defined by the atoms added and removed, and may take any shape. The main value has the Fermi level at the middle of each method's own gap, and on each side the charge that HSE06 makes stable there, among those found. The cores' own bands keep their filling.", "cell": "A periodic cell of 672 atoms, 10.4 Å long along the line, has two straight dislocations of opposite sign. Each lies 17 Å from the nearest other, and the cell was strained to cancel its mean stress, except along the line. One dislocation takes the defect.", "method": "Plane-wave PAW DFT in our DFT code, at 0 K, with no vibrations or spin–orbit coupling. Every run has a cutoff of 330 eV (the middle of its fade, and below the program's default for many elements) and Gaussian smearing of 0.01 eV. r²SCAN relaxed the structures, at its own lattice. The values in HSE06 and a dielectric-dependent r²SCAN hybrid (23.0% exact exchange, which is 1/ε∞ in r²SCAN) are single points on those. Each supercell's energy follows our DFT code's search for lower electronic states, magnetic ones included. The reference is a perfect supercell of 672 atoms with the same length along the line. Forces are under 0.02 eV/Å, at the k-point (¼, ¼, ¼). Charged cells have Kumagai and Oba's correction, with r²SCAN's static permittivity (a mean of 9.1), and the two cells are aligned by the potential at the atoms farthest from the cores. A charge counts only where our own test finds its carriers bound to the defect, and not spread through the cell or along a core. A carrier that only a hybrid's own relaxation would trap is missed.", "search": "At the core the learned potential PET-MAD made 65 relaxations, from unlike sites and from random leaps. At each charge of the main search another learned potential relaxed 45 starts. DFT relaxed 12 structures: the lowest of those and some sites picked for their strain or bonding, and at other charges its own lowest and some with a bond opened. The perfect crystal was searched likewise, with 3 in DFT.", "known_errors": "This kind of calculation missed its small check against measurements. In Si, r²SCAN binds neutral O 44% and neutral B 90% more strongly than measured, and neutral Au 53% more weakly, though measurements average over sites. A weaker check of sites, mostly against images of nitride alloys, passed with 9 of 10: in eight cases in GaN, AlN and diamond (four from one experiment) r²SCAN puts the solute on the observed side of the core, as its size alone would, and in GaN it picks the dislocation that gathers more Al, but not the one that gathers more Mg. Binding energies in other hosts, and the charge levels, are unchecked. In 15 repeats, a cell with 1.8 times the atoms changed r²SCAN's binding by 0.025 eV (3%) on average, and by up to 0.08 eV (20%) for a charged dopant in GaAs. In 5, a longer line changed it by 0.016 eV (1%) on average. In 29 random cases, two searches from different seeds, one twice as wide and neither with exchanges of atoms, gave main values within 0.05 eV in 25. For a vacancy and an interstitial in SiC they differed by 0.6 and 0.7 eV (19 and 66%). In 6 cases the energy at some charge differed by over 0.1 eV, so the other charges and the levels are less sure. On 67 bindings in 14 semiconductors, r²SCAN in VASP differed by 0.024 eV (2%) on average, and at most by 0.18 eV (43%), for Cu in InP. That leaves out five in which VASP ended in another spin state, and those in which it gave no value. In 58 tests of r²SCAN, PBEsol and RPBE on small cells, these settings gave forces within 0.5% of those at 600 eV with the default cores.", "charge": {"at_the_core": 0, "in_the_perfect_crystal": 0}, "binding_energy_eV": {"r²SCAN": 0.57, "HSE06": 0.58, "dielectric-dependent r²SCAN hybrid": 0.62}, "agreement": "All find attraction. They span 0.05 eV, or 8% of their mean size.", "by_charge": {"+2": {"r²SCAN at the core": "leaves holes in a band", "r²SCAN in the perfect crystal": "leaves holes in a band"}, "0": {"r²SCAN at the core": "4 O at 2.19–2.25 Å, 0.0 μB", "r²SCAN in the perfect crystal": "4 O at 2.16–2.18 Å, 0.0 μB", "binding_eV": {"r²SCAN": 0.57, "HSE06": 0.58}}, "−2": {"r²SCAN at the core": "leaves electrons in a band", "r²SCAN in the perfect crystal": "leaves electrons in a band"}}, "charge_levels": {"about": "Transitions between the charges that count, in eV above the perfect crystal's valence edge, so with no shallow, hydrogen-like ones. HSE06 has only the charges that r²SCAN makes stable in or near its gap, at the core or in the crystal. The core's are given only within the window in which the clean core stays neutral, as judged by the clean array's bands and by opening or forming a bond to trap two carriers, with like trials of one. Here it's narrowed by a deeper trap, which separate runs found by relaxing a guest's charged form without the guest.", "r²SCAN": {"crystal's_gap": 1.26, "in_the_perfect_crystal": "none found", "window": [0.11, 1.19], "at_the_core": "none found", "binding_eV_with_the_Fermi_level_at_the_window's_ends": [0.57, 0.57]}, "HSE06": {"crystal's_gap": 2.54, "in_the_perfect_crystal": "none found", "window": [0.33, 2.45], "at_the_core": "none found", "binding_eV_with_the_Fermi_level_at_the_window's_ends": [0.58, 0.58]}}, "by_place": {"about": "r²SCAN's binding at each unlike place that it relaxed, with the charge 0 there and in the perfect crystal.", "columns": ["x from the core's middle (Å)", "y", "the clean site's volume (% over the crystal's)", "nearest atoms", "binding (eV)"], "rows": [[0.4, -4.9, 7.2, "4 O at 2.19–2.25 Å", 0.57], [-1.2, -4.0, 5.1, "4 O at 2.21–2.22 Å", 0.51], [-0.5, 0.9, -8.4, "5 O at 2.17–2.37 Å", 0.37], [0.4, 2.8, 5.8, "5 O at 2.18–2.51 Å", 0.35], [8.5, -10.0, 0.2, "4 O at 2.16–2.18 Å", 0.02, "between the dislocations"]]}, "structures_in_r²SCAN": {"about": "Of the main states. Atoms are given in Å from the guest, with z along the line, and at the core y normal to {1-100}. The crystal's nearest neighbours are 1.97 Å apart. A Löwdin charge depends on its basis, and suits only a comparison of the two places.", "clean_core": {"period_ang": 5.21, "in_5.21_ang_of_line": {"rings_of_3_4_5_or_7_atoms": {"4": 2}, "atoms_without_their_four_usual_neighbours": {"Zn bonded to 3 O": 1, "Zn bonded to 5 O": 1}}, "shortest_and_longest_bonds_ang": {"Zn–O": [1.88, 2.33]}, "least_and_greatest_bond_angle_deg": [82, 165]}, "at_the_core": {"ang_from_the_core's_middle": 4.9, "side": "away from the extra half-plane (stretched)", "clean_site's_Voronoi_volume_percent_over_the_crystal's": 7.2, "clean_site's_neighbours": {"O": 4}, "electron's_potential_energy_at_the_clean_site_over_the_far_atoms'_eV": -0.36, "nearest_atoms": "4 O at 2.19–2.25 Å", "ang_off_its_site": 0.14, "host_atoms_that_moved_over_0.3_bonds": 0, "Lowdin_charge_e": 1.42, "moment_added_to_the_cell_muB": 0.0, "atoms": ["Cd 0.00 0.00 0.00", "O -1.75 0.75 -1.09", "O 2.05 0.80 -0.10", "O 0.18 -2.14 -0.56", "O 0.22 -0.07 2.23", "Zn 1.89 0.69 -2.12", "Zn -1.63 0.78 2.31", "O 0.19 -0.08 -3.08", "Zn 0.13 -2.04 -2.55", "Zn -3.30 -0.23 -0.38", "Zn 0.13 -2.02 2.71", "Zn -1.48 -3.07 -0.08", "O -2.16 2.43 1.18", "Zn -2.16 2.65 -0.83"]}, "in_the_perfect_crystal": {"nearest_atoms": "4 O at 2.16–2.18 Å", "ang_off_its_site": 0.01, "host_atoms_that_moved_over_0.3_bonds": 0, "Lowdin_charge_e": 1.44, "moment_added_to_the_cell_muB": 0.0, "relaxation_volume_from_the_cell's_pressure_ang3": 7.5, "atoms": ["Cd 0.00 0.00 0.00", "O 0.00 2.05 -0.68", "O -1.78 -1.03 -0.67", "O 1.78 -1.03 -0.68", "O 0.00 0.00 2.18", "O 0.00 0.00 -3.18", "Zn 0.00 1.90 -2.64", "Zn -1.65 -0.95 -2.64", "Zn 1.65 -0.95 -2.64", "Zn 1.64 -0.95 2.67", "Zn 0.00 1.90 2.67", "Zn -1.64 -0.95 2.67", "Zn -1.64 2.85 0.02", "Zn -3.29 0.00 0.02", "Zn 1.65 -2.85 0.02", "Zn 1.64 2.85 0.02", "Zn 3.29 0.00 0.02", "Zn -1.65 -2.85 0.02"]}}, "run_times": ["r²SCAN relaxation of the host alone in the dipole's cell, with a search for lower electronic states, in our DFT code (672 atoms): 1,126 s on 32 vCPUs (AMD EPYC).", "a search of a defect's sites and shapes, with the learned potential PET-MAD, 2 runs (672 atoms): 231 to 280 s each on 16 vCPUs (AMD EPYC).", "r²SCAN relaxation of the defect in the dipole's cell, with a search for lower electronic states, in our DFT code, 12 runs (672 atoms): 36 to 141 s each on one H100.", "relaxations with a learned potential, and not DFT, 6 runs (672 atoms): 3 to 13 s each on one shared H100.", "HSE06 single point of the defect in the dipole's cell, with a search for lower electronic states, in our DFT code (672 atoms): 87 s on one H100.", "HSE06 single point of the host alone in the dipole's cell, with a search for lower electronic states, in our DFT code (672 atoms): 87 s on one H100.", "r²SCAN relaxation of carriers that the clean core traps, in the dipole's cell, with a search for lower electronic states, in our DFT code, 6 runs (672 atoms): 1,038 to 6,710 s each on 32 vCPUs (AMD EPYC, Intel Xeon).", "dielectric-dependent r²SCAN hybrid single point of the defect in the dipole's cell, with a search for lower electronic states, in our DFT code (672 atoms): 112 s on one H100.", "dielectric-dependent r²SCAN hybrid single point of the host alone in the dipole's cell, with a search for lower electronic states, in our DFT code (672 atoms): 110 s on one H100.", "r²SCAN relaxation of the host alone in the perfect supercell, with a search for lower electronic states, in our DFT code (672 atoms): 620 s on 32 vCPUs (AMD EPYC).", "r²SCAN relaxation of the defect in the perfect supercell, with a search for lower electronic states, in our DFT code, 3 runs (672 atoms): 36 to 48 s each on one H100.", "HSE06 single point of the defect in the perfect supercell, with a search for lower electronic states, in our DFT code (672 atoms): 84 s on one H100.", "HSE06 single point of the host alone in the perfect supercell, with a search for lower electronic states, in our DFT code (672 atoms): 86 s on one H200.", "dielectric-dependent r²SCAN hybrid single point of the defect in the perfect supercell, with a search for lower electronic states, in our DFT code (672 atoms): 111 s on one H100.", "dielectric-dependent r²SCAN hybrid single point of the host alone in the perfect supercell, with a search for lower electronic states, in our DFT code (672 atoms): 106 s on one H200."]}